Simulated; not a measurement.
{"formula": "HgCl2", "space_group": "Pnma", "property": "the gap in a hybrid whose exact exchange follows the crystal's screening at every distance", "method": {"name": "a range-separated dielectric-dependent hybrid, starting from the crystal as relaxed in r²SCAN+rVV10", "program": "dft", "run_in": "DD-RSH-CAM with spin–orbit coupling", "in_general": "DD-RSH-CAM (Chen et al., 2018, Phys. Rev. Materials 2, 073803) has full exact exchange at short range, and at long range a share 1/ε∞, by r²SCAN. Elements beyond Ni bring spin–orbit coupling, except beside some lanthanides. Zero-point motion is omitted. On 37 semiconductors without O or Cu, at measured cells, its mean error was 0.16 eV, and plain HSE06's 0.22. Many oxides' gaps are 0.5 to 1 eV too wide. The DFT code gives the permittivity, the screening and the levels. Our own scripts fit the range, and find the band edges, taking levels between the k-mesh's points from a like hybrid of shorter range."}, "structure": {"cell": {"a": 12.642, "b": 5.863, "c": 4.269}, "sites": [["Hg", "4c", 0.1249, 0.25, 0.0462], ["Cl", "4c", 0.2676, 0.25, 0.3831], ["Cl", "4c", 0.4833, 0.25, 0.7941]], "relaxed_in": "r²SCAN+rVV10", "starting_structure": "a measured one from the Crystallography Open Database"}, "values": {"band_gap_by_DD-RSH-CAM_in_eV": 5.53, "excess_of_the_least_direct_gap_over_the_band_gap_by_DD-RSH-CAM_in_eV": 0, "electronic_permittivity_by_r²SCAN": 3.66, "inverse_range_of_the_screening_in_Å⁻¹": 1.27}, "notes_on_the_results": {"notes": ["The DFT code calculated the crystal as relaxed in r²SCAN+rVV10, with no atom moved, and made its orbitals self-consistent in the dielectric-dependent hybrid DD-RSH-CAM. Here its share of exact exchange falls from 100% at short range to 27.3% at long range, and the rest is PBE's. The share is half way down when two electrons are 0.38 Å apart.", "The share at long range is the inverse of the electronic permittivity, which by perturbation theory in r²SCAN is 3.66, the mean of the principal values 3.19, 3.68 and 4.11.", "The inverse range, μ = 1.27 Å⁻¹, is fitted to the screening, as calculated at 1318 wavevectors in the random-phase approximation on r²SCAN's bands.", "Band gap in DD-RSH-CAM, with spin–orbit coupling: 5.53 eV, direct, at Γ. Without the coupling the band gap is the same. The change that the coupling makes was found on a coarser k-mesh."]}, "run_times": {"this_calculation": ["r²SCAN DFPT permittivity and Born charges with their ground state (12 atoms, 32 k-points, 120-point k-mesh for the field's response in a reduced basis): 78 s on 16 vCPUs (AMD EPYC).", "RPA@r²SCAN dielectric matrix at one q-point with its ground state (12 atoms, 4 k-points, 1,320 empty bands, 150 eV screening cutoff): 31 s on 16 vCPUs (AMD EPYC).", "DD-RSH-CAM single point, 2 runs (12 atoms): 70 s (18 k-points) and 98 s (30 k-points) on 16 vCPUs.", "DD-RSH-CAM's screened stand-in single point with band energies, 2 runs (12 atoms, bands at 8 k-points): 2.0 min (30 k-points) and 3.9 min (18 k-points) on 16 vCPUs (AMD EPYC).", "r²SCAN+SOC single point with band energies (12 atoms, 24 k-points, with a search for the band edges over many further k-points): 3.5 min on 16 vCPUs (Intel Xeon).", "DD-RSH-CAM+SOC single point (12 atoms, 18 k-points): 18 min on 16 vCPUs (Intel Xeon).", "Together these used 8.5 vCPU-hours."]}}